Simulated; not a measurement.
{"material": "Be in Au", "family": "solutes and stacking faults in silver and gold", "design": {"metal": "Au", "solute": "Be"}, "method": "The DFT code. r²SCAN with PAW at 420 eV and Gaussian smearing of 0.2 eV, extrapolated to none. Periodic stacks of six close-packed layers of four atoms, with and without an intrinsic fault, have their atoms relaxed in a fixed cell, on a mesh of 15×15×5 k-points, or 17×17×6 in Cu. A solute's volume comes from the stress in a cube of 108 atoms, which the learned potential PET-OMat relaxes first. It has 6×6×6 k-points, or 3×3×3 where a solute off centre leaves too little symmetry, which moved three solutes' volumes by 0.3 to 0.8 Å³. Solutes from Ti to Co, Nb to Ru and Ta to Os are given a starting spin. If PET-OMat finds that a rattle lowers any stack with the solute, all four start from its rattled minima. Those stacks, and the ones with spin in Ag or Au, have 11×11×4 k-points, or 13×13×5 in Cu.", "check_against_measurements": {"summary": "Six pure metals' faults were compared with the medians of electron microscopy's values (among them Cockayne 1971, Stobbs 1971, Jenkins 1972, Carter 1977, Mills 1989 and Balk 2001), and the ratio between two of them was about 30% off. Five solutes' slopes were 1.6 mJ/m² off for each at.%, against 2.7 for predicting no change: Sn in Ag (Ruff 1967), and in Cu, where ours were all steeper, Al (Carter 1977 and others), Mn (Phil. Mag. A 56, 161, 1987), Zn (Howie 1961) and Ge (J. Phys. Soc. Japan 18 Suppl. II, 118, 1963), the last two being single alloys of 8 to 10 at.% that we set against other studies' pure Cu. A sixth, Mg in Al (Kritzinger 1967), whose measured change is within its own error, was missed by 36. Those slopes took the pure metal as the zero. After tests in thicker stacks the third layer replaced it, and the same five are then 0.95 mJ/m² off, which is no fresh test. Differences between solutes were tested only within Cu, while nothing checks a solute in Au or the added volume.", "properties": {"slope of the stacking-fault energy": {"bar": "missed, with an error of 1.6 mJ/m² on five solutes in Cu and Ag, which is just at the bar and beats the 2.7 of predicting no change, though counting an imprecise measurement in Al would make both about 15, and the slope's zero has since been changed", "least_change_taken_as_resolved": "2.4 mJ/m² per at.%"}}}, "no_result": "In the learned potential PET-OMat, two layers of a stack slide 0.8 Å over each other, so it no longer has the stacking that was meant.", "run_times": ["r²SCAN equation of state in the DFT code (1 atoms): 14 s on 16 vCPUs (Intel Xeon).", "vibrations with the learned potential PET-OMat (108 atoms): 68 s on 16 vCPUs (Intel Xeon).", "search for sites, and vibrations, with the learned potential PET-OMat (108 atoms): 185 s on 16 vCPUs (AMD EPYC).", "r²SCAN relaxation, 5 runs (24 to 109 atoms): 36 to 749 s each on 16 vCPUs (AMD EPYC, Intel Xeon).", "r²SCAN relaxation (24 atoms): 57 s on 60 vCPUs (AMD EPYC).", "search for states of lower symmetry with the learned potential PET-OMat (24 atoms): 59 s on 16 vCPUs (AMD EPYC)."]}